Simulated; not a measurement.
{"material": "amorphous Al₆₁Si₂₅B₁₄ oxide", "nominal_atomic_percent": {"Al": 23.24, "B": 5.33, "O": 61.9, "Si": 9.52}, "how_its_cells_were_made": "The learned potential PET-MAD-S 1.6 cooled 6 melts of about 100 atoms (starting temperature 3600 to 4300 K) at 100 to 120 K/ps, with its pressure corrected to DFT's, to 45% of their starting temperature, and then to 300 K in a few ps. VASP, in r²SCAN+rVV10 without spin, then relaxed each glass's atoms and volume at 0 K. Springs kept the hot anions from pairing. So fast a quench leaves more disorder than a real glass has, and the composition may really crystallise or unmix.", "cell": "Number 1 of 6. One cell's values scatter about the glass's.", "atoms_in_the_cell": {"Al": 23, "B": 5, "O": 62, "Si": 10}, "structure": {"method": "A learned potential's quench, last relaxed in r²SCAN+rVV10 by our DFT code.", "cubic_cell_side_angstrom": 10.427, "positions_angstrom": {"Al": [[2.82, 4.89, 3.77], [8.37, 5.75, 4.31], [6.16, 8.16, 2.45], [10.4, 9.89, 7.54], [9.43, 4.08, 1.73], [9.42, 0.33, 10.02], [8.43, 6.7, 1.43], [6.6, 4.99, 0.52], [5.8, 9.4, 5.45], [9.91, 5.55, 7.24], [9.17, 8.82, 3.52], [3.45, 5.86, 0.71], [5.1, 7.21, 7.17], [8.72, 1.18, 2.61], [8.61, 0.77, 5.72], [2.86, 8.67, 7.26], [0.18, 2.26, 8.19], [5.38, 5.31, 2.96], [2.28, 0.94, 6.03], [0.9, 8.06, 1.5], [7.97, 2.64, 9.95], [5.04, 3.49, 9.54], [9.27, 7.41, 9.35]], "B": [[6.53, 0.47, 8.87], [6.96, 2.78, 2.21], [4.15, 1.21, 0.48], [2.13, 6.07, 6.78], [9.14, 3.57, 6.07]], "O": [[6.68, 0.51, 5.95], [8.78, 6.96, 7.52], [8.11, 2.75, 1.3], [9.83, 3.67, 7.29], [9.13, 5.49, 2.81], [8.69, 7.43, 4.83], [10.18, 5.75, 9.02], [10.03, 7.34, 0.6], [1.35, 3.67, 8.94], [9.72, 1.04, 7.19], [8.92, 0.08, 4.06], [5.25, 7.33, 8.89], [2.37, 4.7, 6.64], [0.33, 8.45, 3.04], [5.94, 3.08, 6.07], [6.78, 3.78, 9.5], [4.1, 0.45, 1.63], [5.8, 1.4, 8.13], [7.06, 1.79, 3.07], [5.03, 2.18, 0.29], [6.07, 9.25, 3.81], [1.82, 2.15, 7.24], [9.06, 4.92, 5.68], [6.68, 8.08, 6.39], [9.97, 2.54, 2.87], [1.66, 3.67, 3.8], [2.24, 5.82, 9.92], [0.51, 4.36, 0.9], [7.6, 0.92, 9.6], [9.05, 9.36, 6.39], [3.22, 0.93, 9.91], [5.55, 5.61, 6.72], [4.06, 1.13, 6.01], [2.57, 7.28, 1.64], [9.62, 2.23, 9.65], [8.38, 5.11, 0.54], [2.59, 8.93, 8.96], [2.96, 9.22, 3.32], [9.28, 0.18, 1.3], [1.85, 1.29, 2.45], [6.25, 9.6, 8.87], [3.69, 5.0, 2.22], [6.5, 6.29, 1.82], [1.61, 9.8, 6.69], [8.63, 2.54, 5.43], [5.57, 8.61, 0.84], [1.11, 1.32, 4.83], [0.8, 0.47, 9.16], [4.87, 5.08, 10.38], [1.79, 9.65, 0.92], [6.19, 3.88, 2.05], [6.7, 5.2, 4.39], [4.42, 8.86, 6.46], [4.41, 4.54, 4.48], [7.63, 7.49, 10.07], [9.6, 9.15, 9.0], [8.0, 8.13, 2.4], [4.73, 7.16, 3.22], [0.86, 6.51, 6.71], [3.99, 3.39, 8.22], [2.42, 6.55, 4.19], [3.15, 6.92, 7.08]], "Si": [[0.9, 4.96, 9.92], [6.16, 8.25, 9.83], [8.28, 7.95, 6.33], [5.53, 1.59, 6.52], [5.64, 4.57, 5.54], [2.51, 3.54, 7.75], [3.16, 7.58, 3.2], [1.04, 2.24, 3.51], [2.69, 10.38, 2.21], [2.13, 10.2, 9.78]]}}, "density": {"method": "The volume that VASP's r²SCAN+rVV10 gave after the learned potential's quench.", "known_error": "It was 4% from the measured density (root mean square) in 45 oxide glasses and dense films.", "g_per_cm3": 2.85}, "thermal_conductivity": {"method": "Calculated by the harmonic theory of Allen and Feldman, in r²SCAN+rVV10 without spin, by our plane-wave PAW DFT code. That relaxed the cell's atoms again at its volume, to 0.003 eV/Å, and found its force constants by perturbation theory, at 500 eV and Γ. They were interpolated to 4×4×4 wavevectors, with the long-ranged forces of the Born charges. A mode's diffusivity sums its couplings to the others by the heat flux, and we gave that sum's delta function a Gaussian's standard deviation of 1.6 meV, which is four spacings of the lower half of the modes. The modes have Bose–Einstein statistics, and the structure is frozen at every temperature. Anharmonicity, the long free paths of sound waves, any electrons' heat and a film's interfaces are left out.", "known_error": "It usually reads low, and it failed its check on films. For about 55 bulk oxide glasses at room temperature, it gave a median 0.8 of the measured value, and 0.65 to 1.1 for eight in ten. About a quarter of those were measured as diffusivities, which we multiplied by our own heat capacities. For 19 oxide and nitride films the median was 0.8 too, but that range was 0.5 to 1.6, and it predicted the changes between one laboratory's films no better than assuming none. In–Zn and In–Ga–Zn oxides read 0.45 to 0.75, and no oxide of Hf or Zr could be checked. Other temperatures are nearly unchecked, and the cold values can be much lower still, as Si₃N₄'s was at 100 K.", "at_300_k_w_per_m_k": 1.15, "along_x_y_and_z_at_300_k_w_per_m_k": [1.09, 1.3, 1.04], "by_temperature_w_per_m_k": {"100 K": 0.477, "150 K": 0.723, "200 K": 0.908, "250 K": 1.04, "300 K": 1.15, "400 K": 1.28, "500 K": 1.35, "600 K": 1.4}}, "dielectric_response": {"method": "Perturbation theory in r²SCAN+rVV10 by our DFT code, on a shifted 2×2×2 mesh, with the ions' part from the harmonic modes at Γ. One soft mode can dominate that part in a cell.", "known_error": "These weren't themselves checked against measurements. In 356 oxide cells both constants were a median 2% above those of a method in VASP, whose static constant erred by about 25% against measured oxides. That one was 1.6 to 1.8 times too high for five of nine films with much La or Zr, and only 0.4 to 0.6 of the four highest measured constants, those of Nb₂O₅, SrTa₂O₆, LaLuO₃ and a bismuth borate.", "electronic_dielectric_constant": 2.62, "static_dielectric_constant": 6.33, "mean_born_charges_e": {"Al": 2.8, "B": 2.16, "O": -1.73, "Si": 3.22}}, "run_times": ["r²SCAN+rVV10 relaxation, perturbation theory with a field and Allen–Feldman sums in our DFT code (100 atoms): 346 s on 16 vCPUs (AMD EPYC)."]}